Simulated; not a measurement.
{"formula": "CsSmMnSe3", "space_group": "Cmcm", "property": "effective masses", "method": {"name": "r²SCAN+rVV10 without spin–orbit coupling or phonons, as the bare bands' conductivity masses, averaged over each edge's carriers at 300 K", "program": "Our DFT code and BoltzTraP2 26.3.1", "known_error": "We have no test on magnets or on bands as narrow as its holes', whose masses depend strongly on the functional, and whose real carriers often hop as small polarons."}, "notes": ["A carrier's mass is the harmonic mean over directions.", "The distance to the next band is the least at one k-point, among the states within 0.1 eV of the edge.", "The masses are averaged over magnetic domains.", "Real 4f levels, which are left out, can lie within the gap, and then take the place of a band edge.", "The moments are held in their order, which a real crystal may have lost at 300 K. Another order, even of nearly the same energy, can halve or double a heavy mass.", "The remaining notes are on the crystal's structure and ground state.", "Sm is calculated as trivalent, with its 4f electrons held in the core, so their moment and levels are left out. Its PAW file is pslibrary's, regenerated with an added f projector that was set by agreement with VASP.", "Sm's empty 4f level may really lie below the conduction band, and narrow the gap.", "Without a U, the gap in r²SCAN+rVV10 of a compound with moments on an open d shell can be several times too narrow.", "r²SCAN+rVV10 can choose the wrong magnetic order, or give one to a crystal that really has none."], "structure": {"cell": {"a": 4.231, "b": 15.733, "c": 11.189}, "sites": [["Cs", "4c", 0, 0.2606, 0.25], ["Sm", "4a", 0, 0, 0], ["Mn", "4c", 0, 0.5403, 0.25], ["Se", "4c", 0, 0.947, 0.25], ["Se", "8f", 0, 0.3786, 0.5593]], "relaxed_in": "r²SCAN+rVV10", "starting_structure": "a measured one from the Crystallography Open Database"}, "values": {"electron_mass_mₑ": 2.4, "electron_masses_by_direction_mₑ": {"along c": 1.6, "along a": 1.7, "along b": 17}, "electron_density_of_states_mass_mₑ": 3.2, "effective_density_of_conduction_states_at_300_K_per_cm3": 1.4e+20, "distance_to_the_next_conduction_band_of_its_spin_eV": 0.04, "hole_mass_mₑ": 3.7, "hole_masses_by_direction_mₑ": {"along b": 2.9, "along a": 4.1, "along c": 4.5}, "hole_density_of_states_mass_mₑ": 6.5, "effective_density_of_valence_states_at_300_K_per_cm3": 4.1e+20, "distance_to_the_next_valence_band_of_its_spin_eV": 0.0}, "ground_state": {"method": "r²SCAN+rVV10", "program": "our DFT code", "energy_above_hull_meV_per_atom": 0, "magnetic_order_without_4f_moments": "antiferromagnetic"}, "notes_on_the_results": {"notes": ["The magnetic cell is twice as large as the crystal's primitive cell. That folds the bands, so the next band can be the same one, brought from another wavevector."]}, "run_times": {"this_property": ["Our DFT code, r²SCAN+rVV10 single point with band energies, 7 runs (24 atoms, 60 k-points, spin-polarised): from 44 s (bands at 2 k-points) to 5.5 min (bands at 180 k-points) on 16 vCPUs (AMD EPYC), summing to 22 min.", "BoltzTraP2, band interpolation and Boltzmann transport (24 atoms, 24 bands, 638 irreducible k-points): 15 s on 4 vCPUs (AMD EPYC).", "Together these used 5.9 vCPU-hours."]}}